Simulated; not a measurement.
{"formula": "CeGeOSe2", "space_group": "P2_1/m", "property": "relaxed structure and formation energy", "method": {"name": "r²SCAN", "program": "dft", "known_error": "On compounds other than oxides and halides in our tests, it missed measured formation enthalpies by 0.06 eV per atom and volumes by 1.6% on average. Its competing phases and elements may have used any of our builds. Put on one zero, their energies agreed within 0.13 meV per atom in nine of ten, but about one magnetic run in fifty ended in another state."}, "notes": ["A learned potential took the relaxation's first steps, and DFT finished it. No distortion of lower symmetry was looked for, except any that an order of spins or orbitals brings, so the crystal may be unstable against one.", "The hull is built from a list of measured and predicted phases of these elements, in the same method. Most of those were relaxed by a learned potential and then loosely by DFT, which in a few left the potential's cell as it was.", "The states at the Fermi level are averaged over about 0.1 eV.", "A label such as Se1 counts that element's sites, in the structure's order.", "Our list of phases has no other structure of this formula, so none was compared.", "r²SCAN leaves the 4f electron of trivalent Ce at the Fermi level, which can make an insulator a metal. A partly filled 4f shell has several states in r²SCAN, and a calculation can end in one that is up to 0.1 eV per atom above the lowest.", "The moment on Ce is the spin alone, without the orbital moment, which opposes the spin and is usually larger."], "caution": "Some of these results are doubtful; see the notes after them.", "structure": {"cell": {"a": 3.95, "b": 3.898, "c": 13.371, "beta": 90.27}, "sites": [["Ce", "2e", 0.2498, 0.25, 0.0951], ["Ge", "2e", 0.2908, 0.25, 0.6068], ["O", "2e", 0.7505, 0.25, 0.0003], ["Se", "2e", 0.2473, 0.25, 0.8002], ["Se", "2e", 0.2751, 0.25, 0.3908]], "relaxed_in": "r²SCAN", "before_relaxation": {"source": "a calculated one from the Alexandria database", "space_group": "P4/nmm", "origin_choice": 2, "cell": {"a": 3.923, "c": 13.41}, "sites": [["Ce", "2c", 0.25, 0.25, 0.0951], ["Ge", "2c", 0.25, 0.25, 0.6001], ["O", "2a", 0.75, 0.25, 0], ["Se", "2c", 0.25, 0.25, 0.3923], ["Se", "2c", 0.25, 0.25, 0.8018]]}}, "values": {"formation_energy_eV_per_atom": -1.801, "energy_above_hull_meV_per_atom": 29, "cohesive_energy_eV_per_atom": 4.95, "band_gap_eV": 0.0, "states_at_fermi_level_per_eV_per_atom": 0.76, "unenhanced_sommerfeld_coefficient_mJ_per_K2_per_mol_of_atoms": 1.79, "density_g_per_cm3": 6.24, "volume_Å3_per_atom": 20.59, "magnetic_order": "ferromagnetic", "kind_of_order_is_decided_in_this_method": false, "net_moment_μB_per_formula_unit": 0.42, "dimensions_of_bonding": 3, "is_polar": false, "nearest_neighbours_Å": {"Ce–O": 2.33, "Ge–Se": 2.59}, "neighbours": {"Ce": "4 O (2 at 2.33, 1 at 2.34 and 1 at 2.35 Å) and 4 Se at 3.11 Å [2 more Se at 3.94 to 3.95 Å]", "Ge": "6 Se at 2.59 to 2.97 Å", "O": "4 Ce (2 at 2.33, 1 at 2.34 and 1 at 2.35 Å)", "Se1": "1 Ge at 2.59 Å and 4 Ce at 3.11 Å", "Se2": "5 Ge (2 at 2.60, 1 at 2.89 and 2 at 2.97 Å)"}, "shortest_distances_of_other_pairs_Å": {"Ce–Ce": 3.76, "Ge–Ge": 3.84}, "lowest_mixture_of_other_formulas": [{"formula": "Ce4O4Se3", "space_group": "Pbam", "share_of_atoms": 0.55, "formation_energy_eV_per_atom": -3.111, "structure_is_by_analogy": true}, {"formula": "GeSe2", "space_group": "P2_1/c", "share_of_atoms": 0.375, "formation_energy_eV_per_atom": -0.317, "structure_is_from": "the Materials Project"}, {"formula": "Ge", "share_of_atoms": 0.075}], "energy_above_that_mixture_meV_per_atom": 29}, "notes_on_the_results": {"notes": ["The crystal's relaxation began in space group P4/nmm with 10 atoms in the primitive cell, and didn't keep that symmetry.", "Through its 4 O and 4 Se, Ce shares faces with 4 Ce, edges with 4 Ce, and corners with 4 Ce and 4 Ge. Through its 6 Se, Ge shares edges with 8 Ge, and corners with 4 Ce and 4 Ge (Ge–Se–Ge 172°).", "The formation energy is relative to fcc Ce, diamond Ge, O₂ molecules and trigonal Se.", "The Ce₄O₄Se₃ in the mixture lies 59 meV per atom below a measured form, which is in space group Amm2 (COD 4305044).", "The magnetic order is undecided, since an order that lay near or below parallel spins in rougher runs has no final run on this structure. DFT often gives a metal weak moments that the real one lacks, so this one's may not be real."]}, "run_times": {"relaxation_and_ground_state": ["The learned potential PET-MAD, first guess at the structure, which DFT may not use (10 atoms): 11 s on 4 vCPUs (AMD EPYC).", "r²SCAN single point, 5 runs (10 atoms, spin-polarised): from 94 s (50 k-points) to 2.0 min (200 k-points, light settings) on 4 vCPUs (Intel Xeon), summing to 8.9 min.", "r²SCAN single point, 7 runs (spin-polarised): from 37 s (10 atoms, 486 k-points) to 13 min (20 atoms, 128 k-points, light settings) on 16 vCPUs, summing to 31 min.", "r²SCAN relaxation, 2 runs (spin-polarised, 7 steps): 48 s (10 atoms, 196 k-points) and 1.8 min (20 atoms, 256 k-points) on 16 vCPUs.", "r²SCAN single point, 6 runs (10 atoms, light settings): from 11 s (196 k-points) to 52 s (128 k-points, spin-polarised) on 4 vCPUs (Intel Xeon), summing to 3.2 min.", "r²SCAN single point, 3 runs (20 atoms, spin-polarised, light settings): from 9 s (98 k-points) to 46 s (128 k-points) on 16 vCPUs (Intel Xeon), summing to 66 s.", "r²SCAN relaxation, 3 runs (20 atoms, spin-polarised): from 5.7 min (100 k-points, 7 steps) to 31 min (120 k-points, 16 steps) on 16 vCPUs, summing to 60 min.", "r²SCAN single point with band energies (10 atoms, 420 k-points, bands at 298 k-points, spin-polarised): 8.1 min on 16 vCPUs (AMD EPYC).", "Together these used 28 vCPU-hours."]}}